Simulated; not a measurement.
{"material": "amorphous SiO₂/largely crystalline HfO₂ with an oxide layer of 75% Lu and 25% La", "family": "dipole layers between amorphous silica and largely crystalline hafnia", "design": {"dopant": "La", "codopant": "Lu", "share": 75}, "added_cations_1e14_per_cm2": {"La": 1.81, "Lu": 5.44}, "method": "Learned potentials made this structure. NEP89 quenched the two films, and PET-MAD relaxed them, and then, with every mass set to 25 u, melted the middle of the stack at 5000 K, held it at 3200 K for 4.5 ps, cooled it to 1400 K in 9 ps and then to 100 K, and relaxed it. r²SCAN at 500 eV (PAW, Γ point, dipole correction) then relaxed it for up to 12 steps, towards 0.12 eV/Å. Atoms tagged 0 stayed where the potentials put them, and those tagged 2 moved as one body. The undoped stacks' and crystalline oxides' values were calculated beforehand in the DFT code, with the same PAW files. A threshold shift is the vacuum step of a blank, which is the same stack with a layer of HfO₂, less this stack's.", "check_against_measurements": "This method missed its check: for six elements, differences between mean shifts were 0.32 V off, where 0.25 was allowed and predicting no change gives 0.44. That supports a large change's direction, and not its size. The other quantities are unchecked. No measured shift was compared for Lu.", "limits": "There is no silicon channel, gate metal or fixed charge, and the layer was put at the interface by hand. The potentials have no explicit long-range electrostatics. PET-MAD's energies favour large dipoles more than r²SCAN's do, so it probably exaggerates differences between layers. The slab's free faces can set its gap. The melt's height is fixed by an assumed volume for each oxide, which the added thickness mostly repeats.", "note": "This is one small glass. Its step scatters from glass to glass by 0.6 to 1.2 V, depending on the layer, so only the mean of many is a prediction. A state's shares are as the DFT code divides it among the atoms, and another division would give other shares.", "zero_of_the_shifts": "The blank only adds HfO₂ to HfO₂, which should shift nothing, yet its vacuum step lies 0.26 ± 0.05 V from that of the stack with no layer, for an unknown cause. So the zero of these shifts is unsure by about that much, and those from the blank were mostly more negative than the measured ones.", "threshold_shift_of_all_cells_V": {"mean": -0.294, "standard_error": 0.073, "cells": 128, "mean_from_the_stack_with_no_layer": -0.029}, "r2SCAN": {"vacuum_step_hafnia_less_silica_eV": -1.139, "slab_gap_eV": 3.908, "highest_filled_state_shares": {"O": 0.88, "Si": 0.01, "Hf": 0.0, "La": 0.0, "Lu": 0.1}, "lowest_empty_state_shares": {"O": 0.39, "Si": 0.0, "Hf": 0.61, "La": 0.0, "Lu": 0.0}, "threshold_shift_V": -0.789, "largest_force_left_eV_per_angstrom": 0.051, "dopants": {"La": {"effective_coordination_number": 3.44, "oxygen_bond_angstrom": 2.316, "share_of_its_oxygens_on_Si": 0.44, "share_of_its_oxygens_on_Hf": 0.56}, "Lu": {"effective_coordination_number": 5.3, "oxygen_bond_angstrom": 2.197, "share_of_its_oxygens_on_Si": 0.35, "share_of_its_oxygens_on_Hf": 0.61}}, "Si_O_Si_bridges": 43, "oxygens_on_one_Si": 10, "O_O_bonds": 0}, "structure_from_the_learned_potentials": {"cell_angstrom": [10.5, 10.5, 29.0], "elements": "O O O O Si O O Si Si Si O O Si O O O O Si Si O O O O O Si Si O Si O O O O O Si Si Si O Si Si Si Si O O O O O O Si O O O O O O O O O O Si Si Si O O Si O O Si O O O Si O O O O O Hf O O Hf O O O O Hf O O O O O O O Hf O Hf O Hf O O Hf O O Hf Hf Hf Hf O Hf Hf O O Hf O O Hf O O O O O O Hf Hf O Hf O O O O O Hf Hf Hf O O Hf O Hf O O Hf O O O O O La O Lu O O O O O Lu Lu Lu O O Lu Lu La O O", "tags": "10110100000110001001000101100101011111111000110110010101111011101001000121111222212212211111221112221112111221121212212121112112121222221221122211111111111111111111", "positions_angstrom": [[1.555, 5.168, 10.553], [8.428, 9.501, 7.451], [1.112, 2.718, 9.642], [9.702, 8.055, 16.169], [6.46, 1.243, 5.975], [7.416, 6.892, 11.912], [7.334, 5.438, 5.692], [0.918, 10.482, 6.489], [5.293, 10.36, 8.22], [8.407, 6.592, 6.15], [3.147, 2.494, 6.058], [6.777, 4.241, 12.088], [6.81, 8.101, 11.063], [2.041, 4.934, 6.028], [6.105, 4.55, 7.942], [6.341, 0.931, 7.567], [5.116, 0.015, 9.838], [0.314, 2.493, 8.302], [7.405, 8.448, 8.147], [1.877, 10.41, 10.163], [0.814, 1.424, 7.211], [8.409, 8.034, 5.32], [5.873, 8.886, 7.758], [4.685, 5.342, 10.058], [0.693, 5.272, 6.896], [6.294, 0.347, 10.93], [6.114, 1.548, 12.009], [3.574, 0.929, 6.103], [9.287, 2.164, 8.695], [5.234, 3.023, 10.163], [3.861, 0.274, 7.579], [3.003, 10.321, 12.526], [2.281, 0.068, 5.591], [0.762, 9.501, 9.361], [0.152, 9.368, 16.085], [1.49, 3.558, 10.96], [5.329, 7.784, 10.57], [1.535, 6.585, 9.62], [8.968, 1.116, 9.897], [7.278, 5.589, 12.92], [2.119, 0.75, 11.592], [7.872, 6.982, 7.642], [10.147, 10.115, 5.54], [5.003, 0.852, 5.305], [6.715, 9.548, 11.823], [0.639, 7.949, 9.981], [0.218, 3.897, 7.56], [5.609, 3.112, 11.817], [1.811, 3.562, 14.529], [9.927, 5.966, 6.125], [1.153, 6.205, 8.123], [2.991, 7.224, 9.776], [7.592, 0.254, 5.314], [1.367, 9.261, 15.065], [3.555, 4.084, 8.068], [4.577, 3.274, 13.077], [8.48, 9.454, 18.145], [2.57, 2.388, 11.464], [10.094, 2.114, 12.532], [6.264, 4.364, 6.31], [4.175, 6.697, 10.759], [9.905, 10.309, 9.737], [9.06, 1.874, 11.329], [4.898, 4.13, 8.982], [7.452, 0.68, 9.864], [6.743, 2.852, 5.86], [3.355, 4.049, 6.443], [0.344, 3.578, 12.151], [0.94, 9.397, 7.693], [4.732, 4.597, 5.754], [8.635, 9.6, 5.842], [7.674, 8.383, 9.728], [4.593, 9.501, 21.88], [9.864, 0.337, 16.11], [3.663, 6.664, 12.282], [3.242, 7.799, 19.997], [3.629, 2.728, 14.809], [7.362, 0.755, 23.64], [2.064, 9.499, 21.674], [0.822, 2.501, 23.262], [7.362, 7.757, 23.651], [2.356, 1.251, 15.428], [7.361, 4.25, 23.646], [4.918, 4.255, 23.688], [1.749, 2.496, 19.535], [4.918, 7.749, 23.691], [4.597, 2.503, 21.875], [8.346, 6.168, 17.895], [8.519, 7.706, 20.03], [8.114, 1.95, 17.745], [5.718, 9.496, 17.97], [0.393, 6.077, 18.02], [6.067, 2.502, 23.268], [9.84, 9.501, 21.883], [7.02, 9.52, 19.552], [4.168, 4.281, 15.955], [7.183, 2.361, 19.519], [4.92, 0.754, 23.691], [7.313, 6.01, 21.69], [6.065, 9.501, 23.272], [3.086, 6.116, 18.004], [0.224, 2.448, 17.921], [9.674, 0.659, 18.308], [0.816, 6.002, 23.264], [4.153, 4.305, 18.019], [1.971, 9.504, 19.502], [0.706, 0.665, 19.67], [3.479, 7.752, 22.159], [6.061, 6.002, 23.272], [2.985, 2.559, 17.975], [8.534, 0.771, 20.036], [8.726, 7.753, 22.173], [5.588, 2.916, 18.478], [7.311, 9.503, 21.686], [7.198, 6.1, 19.596], [4.596, 6.004, 21.872], [10.174, 4.255, 23.693], [5.998, 7.779, 19.787], [2.115, 7.755, 23.638], [8.239, 4.219, 19.785], [9.842, 6.005, 21.878], [1.821, 6.038, 19.558], [9.749, 7.754, 18.332], [3.198, 0.727, 19.99], [3.482, 4.253, 22.156], [5.139, 7.168, 16.432], [4.924, 1.229, 15.806], [2.068, 2.504, 21.674], [7.226, 9.573, 15.044], [2.115, 4.249, 23.631], [4.586, 7.702, 18.275], [3.484, 0.752, 22.157], [8.73, 4.254, 22.171], [10.175, 0.753, 23.691], [9.844, 2.505, 21.879], [0.82, 9.499, 23.264], [3.184, 4.278, 19.966], [8.732, 0.753, 22.168], [2.115, 0.75, 23.628], [10.073, 4.242, 16.102], [9.789, 4.419, 18.045], [2.066, 6.008, 21.678], [10.173, 7.75, 23.695], [7.317, 2.508, 21.685], [9.492, 2.207, 14.009], [8.709, 5.523, 13.658], [7.352, 1.07, 15.342], [3.916, 8.38, 14.428], [0.511, 2.261, 15.667], [3.215, 9.428, 17.823], [5.563, 5.62, 18.647], [6.159, 6.017, 14.03], [0.72, 7.855, 19.754], [0.673, 0.916, 12.375], [2.335, 8.293, 13.18], [4.076, 6.247, 14.638], [0.27, 5.075, 14.206], [1.786, 6.47, 14.198], [6.002, 0.751, 19.845], [4.553, 0.915, 18.283], [3.448, 9.969, 15.679], [7.314, 7.469, 15.609], [0.64, 4.249, 19.649], [0.567, 9.442, 17.743]]}, "structure_after_r2SCAN": {"cell_angstrom": [10.5, 10.5, 29.0], "elements": "O O O O Si O O Si Si Si O O Si O O O O Si Si O O O O O Si Si O Si O O O O O Si Si Si O Si Si Si Si O O O O O O Si O O O O O O O O O O Si Si Si O O Si O O Si O O O Si O O O O O Hf O O Hf O O O O Hf O O O O O O O Hf O Hf O Hf O O Hf O O Hf Hf Hf Hf O Hf Hf O O Hf O O Hf O O O O O O Hf Hf O Hf O O O O O Hf Hf Hf O O Hf O Hf O O Hf O O O O O La O Lu O O O O O Lu Lu Lu O O Lu Lu La O O", "tags": "10110100000110001001000101100101011111111000110110010101111011101001000121111222212212211111221112221112111221121212212121112112121222221221122211111111111111111111", "positions_angstrom": [[1.676, 5.224, 10.508], [8.428, 9.501, 7.451], [1.166, 2.728, 9.599], [9.971, 8.091, 15.805], [6.46, 1.243, 5.975], [7.592, 6.824, 11.711], [7.334, 5.438, 5.692], [0.918, 10.482, 6.489], [5.293, 10.36, 8.22], [8.407, 6.592, 6.15], [3.147, 2.494, 6.058], [7.0, 4.154, 11.867], [6.921, 8.056, 10.966], [2.041, 4.934, 6.028], [6.105, 4.55, 7.942], [6.341, 0.931, 7.567], [5.115, -0.011, 9.834], [0.314, 2.493, 8.302], [7.405, 8.448, 8.147], [1.983, 10.45, 10.133], [0.814, 1.424, 7.211], [8.409, 8.034, 5.32], [5.873, 8.886, 7.758], [4.708, 5.249, 10.117], [0.693, 5.272, 6.896], [6.322, 0.279, 10.898], [6.208, 1.513, 11.943], [3.574, 0.929, 6.103], [9.287, 2.164, 8.695], [5.329, 2.952, 10.043], [3.861, 0.274, 7.579], [3.187, 10.495, 12.465], [2.281, 0.068, 5.591], [0.855, 9.537, 9.359], [0.381, 9.429, 15.724], [1.579, 3.618, 10.872], [5.501, 7.689, 10.334], [1.656, 6.615, 9.563], [8.982, 1.07, 9.855], [7.412, 5.517, 12.701], [2.251, 0.861, 11.524], [7.872, 6.982, 7.642], [10.147, 10.115, 5.54], [5.003, 0.852, 5.305], [6.705, 9.458, 11.773], [0.84, 7.995, 10.025], [0.218, 3.897, 7.56], [5.762, 3.084, 11.659], [1.995, 3.666, 14.239], [9.927, 5.966, 6.125], [1.153, 6.205, 8.123], [3.152, 7.186, 9.503], [7.592, 0.254, 5.314], [1.563, 9.368, 14.676], [3.555, 4.084, 8.068], [4.725, 3.359, 12.866], [8.796, 9.518, 17.786], [2.683, 2.492, 11.378], [10.154, 2.161, 12.39], [6.264, 4.364, 6.31], [4.272, 6.714, 10.581], [9.987, 10.311, 9.737], [9.062, 1.832, 11.278], [4.898, 4.13, 8.982], [7.484, 0.58, 9.824], [6.743, 2.852, 5.86], [3.355, 4.049, 6.443], [0.363, 3.63, 11.988], [0.94, 9.397, 7.693], [4.732, 4.597, 5.754], [8.635, 9.6, 5.842], [7.819, 8.428, 9.69], [4.922, 9.567, 21.473], [10.097, 0.384, 15.768], [3.724, 6.754, 12.065], [3.564, 7.871, 19.598], [3.796, 2.801, 14.57], [7.691, 0.821, 23.233], [2.393, 9.565, 21.267], [1.151, 2.568, 22.855], [7.691, 7.823, 23.245], [2.528, 1.342, 15.173], [7.69, 4.316, 23.239], [5.248, 4.321, 23.282], [2.064, 2.552, 19.145], [5.247, 7.815, 23.284], [4.926, 2.57, 21.468], [8.635, 6.243, 17.512], [8.838, 7.763, 19.644], [8.436, 2.018, 17.377], [6.045, 9.586, 17.566], [0.689, 6.13, 17.664], [6.396, 2.568, 22.862], [10.169, 9.567, 21.476], [7.326, 9.6, 19.156], [4.388, 4.37, 15.638], [7.486, 2.434, 19.119], [5.249, 0.82, 23.284], [7.642, 6.076, 21.284], [6.394, 9.567, 22.865], [3.382, 6.195, 17.608], [0.521, 2.518, 17.593], [9.983, 0.711, 17.956], [1.146, 6.068, 22.858], [4.465, 4.385, 17.672], [2.289, 9.569, 19.096], [1.023, 0.713, 19.293], [3.808, 7.818, 21.753], [6.39, 6.069, 22.865], [3.289, 2.637, 17.587], [8.846, 0.849, 19.653], [9.055, 7.819, 21.766], [5.912, 2.99, 18.059], [7.64, 9.569, 21.28], [7.498, 6.181, 19.204], [4.925, 6.07, 21.465], [10.503, 4.322, 23.286], [6.313, 7.858, 19.377], [2.444, 7.821, 23.231], [8.556, 4.289, 19.403], [10.171, 6.071, 21.472], [2.132, 6.117, 19.161], [10.056, 7.806, 17.953], [3.515, 0.794, 19.588], [3.811, 4.319, 21.75], [5.418, 7.232, 16.058], [5.134, 1.28, 15.481], [2.398, 2.57, 21.267], [7.56, 9.519, 14.658], [2.444, 4.315, 23.224], [4.89, 7.799, 17.873], [3.813, 0.818, 21.75], [9.059, 4.32, 21.765], [10.504, 0.819, 23.284], [10.173, 2.572, 21.472], [1.149, 9.565, 22.857], [3.511, 4.35, 19.58], [9.061, 0.819, 21.762], [2.444, 0.816, 23.221], [10.281, 4.316, 15.808], [10.073, 4.482, 17.743], [2.395, 6.074, 21.271], [10.502, 7.816, 23.289], [7.646, 2.574, 21.278], [9.558, 2.282, 13.856], [8.803, 5.527, 13.519], [7.572, 1.028, 15.046], [4.058, 8.409, 14.1], [0.694, 2.334, 15.374], [3.52, 9.504, 17.416], [5.869, 5.7, 18.267], [6.246, 5.961, 13.728], [1.037, 7.932, 19.364], [0.788, 1.01, 12.272], [2.432, 8.367, 12.887], [4.205, 6.311, 14.376], [0.442, 5.158, 13.95], [1.893, 6.594, 13.947], [6.313, 0.832, 19.447], [4.863, 0.992, 17.875], [3.664, 10.068, 15.254], [7.598, 7.408, 15.227], [0.968, 4.316, 19.298], [0.865, 9.497, 17.351]]}, "run_times": ["melt and quench of 2 cells with the learned potential PET-MAD, 64 runs (164 atoms): 2,063 to 4,478 s each on 4 vCPUs (AMD EPYC, Intel Xeon).", "r²SCAN relaxation, 128 runs (164 atoms): 134 to 1,118 s each on 16 vCPUs (AMD EPYC, Intel Xeon).", "HSE06 single point, 4 runs (164 atoms): 460 to 933 s each on 16 vCPUs (AMD EPYC, Intel Xeon)."]}